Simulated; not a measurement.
{"formula": "AlF3", "space_group": "Pm-3m", "property": "electric field gradients and quadrupole couplings", "method": {"name": "r²SCAN", "program": "dft", "known_error": "In our tests on 74 crystals, 83 quadrupole couplings of various elements lay typically 10% from the measured ones, and within 25% four times in five, though small ones can be far off."}, "notes": ["The gradients are for atoms at rest. Vzz is the tensor's principal value of largest size.", "The remaining notes are on the crystal's structure and ground state.", "A real form can lie above another if it is made at high pressure or temperature. DFT can also misrank two forms, as r²SCAN puts rutile above anatase, and hcp Co above bcc.", "The gap of a halide in r²SCAN is typically 25 to 35% too narrow, by our tests."], "values": {"sites": {"Al": {"Vzz_1e21_V_per_m2": 0.0}, "F": {"Vzz_1e21_V_per_m2": 12.8, "asymmetry": 0.0, "Vzz_axis": "along ⟨100⟩ (towards a neighbouring Al)"}}}, "structure": {"cell": {"a": 3.596}, "sites": [["Al", "1a", 0, 0, 0], ["F", "3d", 0.5, 0, 0]], "relaxed_in": "r²SCAN", "starting_structure": "a calculated one from the Materials Project"}, "ground_state": {"method": "r²SCAN", "program": "dft", "energy_above_hull_meV_per_atom": 10, "magnetic_order": "none"}, "notes_on_the_results": {"notes": ["Among the atoms of F, Vzz lies along 3 different directions.", "By Löwdin's projections, F's p orbital along the axis of Vzz holds 1.80 electrons, and the two across it 1.95 each on average. These counts move charge from anions to cations, so they compare only between sites with like neighbours, and to about 0.03 electron. In our tests an imbalance of under 0.2 electron followed the gradient poorly.", "The remaining notes are on the crystal's structure and ground state.", "The crystal's relaxation began in space group P321 with 12 atoms in the primitive cell, and ended within 0.03 Å of the higher symmetry of space group Pm-3m.", "The crystal lies 10 meV per atom above another structure of this formula, a measured one (COD 1000467) in space group R-3c."]}, "run_times": {"this_property": ["r²SCAN single point with electric field gradients (4 atoms, 864 k-points): 5 s on 4 vCPUs (Intel Xeon).", "r²SCAN single point (4 atoms, 864 k-points): 4 s on 4 vCPUs (Intel Xeon).", "Together these used 36 vCPU-seconds."]}}